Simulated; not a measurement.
{"formula": "YAs", "space_group": "Fm-3m", "property": "phonon spectrum", "method": {"name": "harmonic phonons by finite displacements in r²SCAN", "program": "The DFT code for the forces and phonopy 4.13 for the interpolation, with our own scripts for the force constants and sums", "known_error": "In our tests on crystals that r²SCAN makes metals without moments, the entropy at 298 K was typically 2% from the measured one and at worst 13% too low (13 crystals), the highest optical frequency at Γ, without any longitudinal shift, typically 4% and at worst 14% (14), and the zone's boundary wasn't tested."}, "notes": ["The force constants are from frozen waves at 6 distinct wavevectors, on a superlattice that is at least 11 Å across.", "The electrons are smeared by 0.15 eV, which weakens any anomaly that comes from the Fermi surface.", "The sums over the modes are given whether or not the crystal survives to each temperature, and leave out anharmonicity, thermal expansion and the electrons' part.", "The k-points can move a metal's low modes far: in our tests a denser mesh raised one by half in one metal, and made a large imaginary one real in another.", "An instability that the Fermi surface causes between the calculated wavevectors could be missed, as could a weak one to a uniform strain.", "The Debye temperature is that of a Debye spectrum with the same mean frequency, and can lie far from the usual one, which rests on the sound waves.", "The dispersion's lines are in the reciprocal axes of the conventional cell, and run from Γ up to the wave that doubles the primitive cell. A point with * is interpolated, which is least sure for the lowest branches, and can make a real mode imaginary."], "values": {"has_imaginary_modes": false, "highest_frequency_cm-1": 216, "optical_frequencies_at_gamma_cm-1": [176, 176, 176], "frequencies_at_zone_boundary_cm-1": {"X": [97, 97, 128, 169, 169, 195], "L": [128, 128, 158, 158, 196, 211]}, "dispersion_cm-1": {"(ζ, 0, 0)": {"ζ = 0": [0, 0, 0, 176, 176, 176], "ζ = 1/4*": [38, 38, 79, 178, 178, 191], "ζ = 1/2": [69, 69, 141, 179, 179, 198], "ζ = 3/4*": [90, 90, 157, 173, 173, 186], "ζ = 1": [97, 97, 128, 169, 169, 195]}, "(ζ, ζ, 0)": {"ζ = 0": [0, 0, 0, 176, 176, 176], "ζ = 1/4*": [53, 65, 103, 180, 181, 199], "ζ = 1/2": [96, 124, 163, 172, 188, 201], "ζ = 3/4*": [116, 121, 148, 170, 186, 195], "ζ = 1": [97, 97, 128, 169, 169, 195]}, "(ζ, ζ, ζ)": {"ζ = 0": [0, 0, 0, 176, 176, 176], "ζ = 1/8*": [38, 38, 65, 179, 179, 188], "ζ = 1/4*": [74, 74, 124, 179, 179, 207], "ζ = 3/8*": [107, 107, 170, 170, 171, 216], "ζ = 1/2": [128, 128, 158, 158, 196, 211]}}, "density_of_states": {"bin_width_cm-1": 20, "percent_of_modes": [0, 0, 1, 3, 7, 12, 12, 9, 25, 23, 6]}, "mean_frequency_cm-1": 152, "mean_frequency_by_element_cm-1": {"Y": 144, "As": 160}, "debye_temperature_of_the_mean_frequency_K": 292, "widest_gap_cm-1": 0, "zero_point_energy_meV_per_atom": 28.3, "vibrational_free_energy_meV_per_atom": {"50 K": 28, "100 K": 24, "200 K": 5, "298 K": -25, "600 K": -162, "1000 K": -404}, "vibrational_entropy_J_per_K_mol_atoms": {"50 K": 2.8, "100 K": 11.2, "200 K": 25.1, "298 K": 34.4, "600 K": 51.4, "1000 K": 64.0}, "isochoric_heat_capacity_J_per_K_mol_atoms": {"50 K": 7.0, "100 K": 16.9, "200 K": 22.5, "298 K": 23.8, "600 K": 24.6, "1000 K": 24.8}, "isochoric_specific_heat_at_298_K_J_per_g_K": 0.29, "mean_on_site_force_constant_N_per_m": {"Y": 117, "As": 120}, "rms_displacement_along_one_axis_at_298_K_Å": {"Y": 0.078, "As": 0.076}, "rms_displacement_along_one_axis_at_0_K_Å": {"Y": 0.038, "As": 0.039}}, "structure": {"cell": {"a": 5.825}, "sites": [["Y", "4a", 0, 0, 0], ["As", "4b", 0.5, 0.5, 0.5]], "relaxed_in": "r²SCAN", "starting_structure": "a measured one from the Crystallography Open Database"}, "ground_state": {"method": "r²SCAN", "program": "dft", "energy_above_hull_meV_per_atom": 0, "magnetic_order": "none"}, "notes_on_the_results": {"notes": ["The zone's boundary is listed only where a wave doubles the cell. The softest mode there has 56% of its kinetic energy on Y and 44% on As, and moves the atoms mostly across the wavevector.", "The spectrum has no gap wider than 6 cm⁻¹."]}, "run_times": {"this_property": ["r²SCAN single point (2 atoms, 6,912 k-points): 9 s on 4 vCPUs (AMD EPYC).", "r²SCAN single point, 8 runs: from 20 s (2 atoms, 6,912 k-points) to 1.7 min (8 atoms, 1,728 k-points) on 16 vCPUs (AMD EPYC), summing to 6.5 min.", "phonopy, phonon spectrum and thermal properties from given force constants (2 atoms): 2 s on 4 vCPUs (Intel Xeon).", "phonopy, phonon density of states from given force constants (2 atoms): 2 s on 4 vCPUs (Intel Xeon).", "phonopy, phonon dispersion from given force constants (2 atoms): 1 s on 4 vCPUs (Intel Xeon).", "Together these used 1.8 vCPU-hours."]}}